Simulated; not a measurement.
{"material": "amorphous Sn₄₃Ga₃₉In₁₈ oxide", "family": "amorphous oxide semiconductors", "design": {"base": "Sn", "second": "In", "second_percent": 18, "third": "Ga", "third_percent": 39, "fourth": null, "fourth_percent": 0}, "nominal_atomic_percent": {"Ga": 14.36, "In": 6.63, "O": 63.17, "Sn": 15.84}, "method": "One cell of this glass, which learned potentials quenched from the melt and DFT then relaxed. One cell's values scatter about the glass's. Springs kept the hot anions from pairing. So fast a quench leaves more disorder than a real glass has, and the composition may really crystallise or unmix. VASP then calculated the cells in r²SCAN+rVV10 at one k-point, without spin. A cell counts as relaxed if no force is over 0.15 eV/Å. A learned potential proposes how the ions follow a strain or a field, and directions in which it slides are pinned. That can leave one cell's modulus a fifth too high. The moduli are Voigt's averages, an upper bound. Neighbours are counted within 1.32 times the cation's usual distance to its three nearest anions, and their means are over the cations. The mean bond length averages each kind of bond's median. The formation energy is from the elements' crystals and molecules, whose runs had their own cutoff and k-meshes, with no correction. The electrons' responses are plain r²SCAN's. The spectrum is of independent electrons on a finer mesh, with the empty bands raised by HSE06's shift. Tauc's line is fitted where α is 30,000 to 200,000 per cm, and no gap is given where it ends well below the cells' lowest transitions. The index is at 633 nm, from ε∞ in a finite field, with that spectrum's dispersion.", "check_against_measurements": {"summary": "Against measurements on dense films and bulk glasses of oxides and oxynitrides, this method's mean error, and its root-mean-square error in a change, were: density 1% low and 5% (45 cases); Young's modulus 18% low and 21% (29 cases); index 1% high and 3% (34 cases); dielectric constant κ 3% low and 37% (76 cases); Tauc gap 13% low and 23% (31 cases, and 1 with no value). Over amorphous materials of all sorts, they were 1% high and 2% for 50 bond lengths, and 1% high and 13% for 53 coordination numbers. No formation energy or thermal conductivity was compared.", "properties": {"density": {"bar": "met", "least_change_taken_as_resolved": "12%"}, "Young's modulus": {"bar": "missed, with an error in a change of 21% (23% among films), against a bar of 11% and 64% for predicting no change", "least_change_taken_as_resolved": "26%"}, "refractive index": {"bar": "missed, with an error in a change of 4.1% among films, against a bar of 3.5% and 19% for predicting no change", "least_change_taken_as_resolved": "7%"}, "dielectric constant κ": {"bar": "missed, with an error in a change of 37% (45% among films), against a bar of 15% and 90% for predicting no change", "least_change_taken_as_resolved": "57%"}, "mean bond length": {"bar": "missed, with an error in a change of 2.7% among films, against a bar of 2% and 22% for predicting no change", "least_change_taken_as_resolved": "4%"}, "mean coordination number": {"bar": "missed, with an error in a change of 13% (15% among films), against a bar of 10% and 69% for predicting no change", "least_change_taken_as_resolved": "17%"}}}, "atoms_in_the_cell": {"Ga": 14, "In": 6, "O": 62, "Sn": 16}, "density_g_per_cm3": 6.128, "youngs_modulus_gpa": 129.854, "mean_coordination": 5.333, "mean_bond_length_angstrom": 2.022, "formation_energy_ev_per_atom": -1.84, "bulk_modulus_gpa": 122.025, "shear_modulus_gpa": 49.089, "failures": [], "structure_from_the_learned_potential": {"cubic_cell_side_angstrom": 10.744, "positions_angstrom": {"Ga": [[9.395, 0.449, 6.04], [2.497, 4.999, 2.028], [1.37, 10.624, 6.932], [3.825, 7.667, 2.493], [4.929, 3.688, 0.203], [10.392, 1.335, 1.329], [8.452, 8.443, 8.248], [5.12, 0.859, 1.777], [6.977, 6.562, 1.804], [0.069, 1.22, 9.34], [6.775, 1.191, 4.782], [2.599, 1.989, 3.224], [3.314, 2.351, 6.024], [2.937, 6.347, 10.488]], "In": [[7.664, 5.548, 9.328], [5.161, 4.389, 3.82], [1.281, 8.789, 4.54], [7.432, 9.172, 3.465], [7.826, 0.196, 0.039], [8.065, 3.931, 5.588]], "O": [[10.499, 0.702, 7.654], [2.95, 9.501, 6.134], [1.799, 0.621, 9.977], [1.393, 4.6, 6.63], [6.435, 4.884, 2.194], [5.842, 0.078, 3.362], [9.599, 2.385, 5.356], [3.742, 9.038, 0.897], [0.764, 2.293, 2.486], [3.77, 1.194, 4.582], [10.084, 5.64, 8.949], [10.623, 2.64, 10.501], [6.916, 1.198, 9.035], [3.476, 3.559, 2.711], [1.087, 8.568, 0.194], [1.721, 9.319, 8.258], [10.024, 6.429, 1.22], [8.32, 9.368, 1.58], [4.017, 6.674, 6.677], [8.204, 9.952, 7.16], [6.49, 5.363, 5.262], [5.942, 2.466, 1.277], [4.108, 5.223, 0.675], [7.25, 2.112, 6.372], [5.634, 7.857, 2.003], [10.606, 8.05, 3.222], [5.993, 4.186, 9.513], [4.381, 10.293, 8.768], [1.597, 4.843, 0.325], [3.983, 4.014, 5.545], [3.114, 9.043, 3.539], [8.257, 0.058, 4.568], [8.46, 4.336, 0.284], [7.034, 9.269, 9.408], [1.773, 2.523, 4.85], [0.299, 10.335, 5.461], [3.797, 6.136, 3.786], [1.027, 5.055, 3.479], [8.091, 7.064, 3.195], [7.966, 4.186, 7.733], [6.97, 6.937, 0.011], [0.491, 10.398, 1.926], [5.667, 0.225, 6.02], [1.317, 7.033, 5.645], [9.262, 4.154, 3.054], [9.864, 0.178, 10.528], [7.503, 6.938, 7.644], [9.45, 8.288, 9.875], [3.772, 2.392, 10.495], [8.571, 1.562, 1.656], [9.635, 5.398, 5.293], [2.314, 1.418, 7.327], [5.906, 10.479, 0.594], [3.273, 0.786, 1.955], [6.823, 2.881, 3.899], [2.473, 6.839, 1.586], [4.603, 2.357, 7.594], [10.151, 7.811, 7.378], [5.438, 8.622, 7.288], [4.315, 7.468, 9.583], [2.03, 6.747, 8.845], [5.864, 8.402, 4.696]], "Sn": [[6.291, 10.39, 7.834], [3.476, 1.314, 8.959], [4.428, 9.994, 4.791], [6.481, 2.887, 8.067], [9.931, 6.133, 3.27], [7.692, 3.314, 1.981], [0.493, 7.976, 9.107], [5.573, 8.554, 10.734], [10.711, 5.924, 6.914], [2.744, 5.603, 5.488], [2.185, 10.199, 0.849], [10.107, 8.595, 1.242], [3.51, 8.335, 7.884], [6.018, 7.027, 6.214], [10.428, 4.67, 10.714], [0.116, 3.283, 4.144]]}}, "structure_relaxed_by_dft": {"cubic_cell_side_angstrom": 10.728, "positions_angstrom": {"Ga": [[9.368, 0.449, 6.03], [2.507, 4.999, 2.029], [1.362, 10.624, 6.922], [3.823, 7.662, 2.481], [4.931, 3.701, 0.217], [10.384, 1.318, 1.338], [8.428, 8.427, 8.235], [5.106, 0.865, 1.764], [6.974, 6.547, 1.789], [0.079, 1.215, 9.335], [6.762, 1.182, 4.764], [2.598, 1.986, 3.225], [3.32, 2.35, 6.029], [2.913, 6.338, 10.463]], "In": [[7.66, 5.539, 9.309], [5.159, 4.381, 3.815], [1.273, 8.791, 4.524], [7.398, 9.153, 3.438], [7.816, 0.198, 0.045], [8.055, 3.922, 5.578]], "O": [[10.473, 0.722, 7.643], [2.943, 9.495, 6.125], [1.805, 0.619, 9.978], [1.381, 4.586, 6.613], [6.419, 4.87, 2.18], [5.829, 0.072, 3.349], [9.577, 2.374, 5.341], [3.743, 9.023, 0.887], [0.769, 2.292, 2.487], [3.787, 1.203, 4.577], [10.07, 5.622, 8.941], [10.612, 2.637, 10.5], [6.91, 1.2, 9.035], [3.487, 3.545, 2.691], [1.083, 8.558, 0.19], [1.713, 9.317, 8.251], [10.019, 6.402, 1.23], [8.303, 9.347, 1.567], [3.997, 6.666, 6.65], [8.198, 9.95, 7.152], [6.477, 5.345, 5.262], [5.951, 2.461, 1.266], [4.116, 5.246, 0.678], [7.243, 2.099, 6.365], [5.642, 7.856, 2.0], [10.594, 8.03, 3.217], [5.987, 4.189, 9.493], [4.377, 10.277, 8.763], [1.608, 4.823, 0.311], [3.968, 4.019, 5.533], [3.103, 9.039, 3.524], [8.242, 0.04, 4.548], [8.445, 4.323, 0.287], [7.024, 9.256, 9.391], [1.765, 2.496, 4.863], [0.295, 10.336, 5.439], [3.789, 6.124, 3.758], [1.042, 5.049, 3.496], [8.081, 7.047, 3.196], [7.981, 4.177, 7.719], [6.957, 6.925, 10.721], [0.495, 10.369, 1.954], [5.655, 0.219, 6.013], [1.309, 7.036, 5.641], [9.263, 4.145, 3.047], [9.858, 0.16, 10.521], [7.484, 6.916, 7.622], [9.426, 8.26, 9.871], [3.775, 2.387, 10.506], [8.564, 1.552, 1.667], [9.614, 5.41, 5.295], [2.312, 1.428, 7.338], [5.897, 10.46, 0.593], [3.262, 0.774, 1.958], [6.82, 2.877, 3.89], [2.446, 6.842, 1.579], [4.606, 2.362, 7.595], [10.125, 7.81, 7.36], [5.43, 8.606, 7.281], [4.282, 7.465, 9.561], [2.002, 6.732, 8.802], [5.836, 8.382, 4.682]], "Sn": [[6.283, 10.381, 7.82], [3.482, 1.317, 8.964], [4.417, 9.982, 4.777], [6.49, 2.883, 8.061], [9.92, 6.123, 3.284], [7.69, 3.307, 1.98], [0.485, 7.982, 9.089], [5.563, 8.541, 10.706], [10.702, 5.923, 6.917], [2.722, 5.598, 5.454], [2.18, 10.174, 0.86], [10.088, 8.569, 1.242], [3.497, 8.325, 7.859], [5.999, 7.017, 6.198], [10.415, 4.666, 10.709], [0.125, 3.272, 4.149]]}}, "run_times": ["melt and quench on the learned potential PET-MAD-S 1.6 (with VASP's single points, to correct its pressure), 6 runs (98 to 103 atoms): 2,421 to 4,720 s each on 16 vCPUs (AMD EPYC, Intel Xeon).", "r²SCAN+rVV10 relaxation in VASP, 6 runs (98 to 103 atoms): 1,058 to 5,829 s each on 16 vCPUs (AMD EPYC).", "r²SCAN response to a field in VASP, 4 runs (98 to 103 atoms): 2,399 to 2,849 s each on 16 vCPUs (AMD EPYC).", "r²SCAN+rVV10 force constants in VASP, 4 runs (98 to 103 atoms): 1,423 to 2,100 s each on 16 vCPUs (AMD EPYC, Intel Xeon).", "r²SCAN+rVV10 elastic constants in VASP, 6 runs (98 to 103 atoms): 2,665 to 5,110 s each on 16 vCPUs (AMD EPYC, Intel Xeon).", "HSE06 levels in VASP, 4 runs (98 to 103 atoms): 285 to 810 s each on 16 vCPUs (AMD EPYC, Intel Xeon).", "r²SCAN optical spectrum in VASP, 4 runs (98 to 103 atoms): 1,877 to 2,222 s each on 16 vCPUs (AMD EPYC, Intel Xeon)."]}